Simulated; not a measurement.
{"series": "A free film of a compound in the phase wurtzite (P6₃mc) with (11-20) faces, 10 layers of cations thick, at its crystal's own lattice, with 3 × (HF taken up) on each face of the cell", "what_changes": "the compound", "about": "These values are gathered from the members' own records, and the series may have further members that aren't given here. A pair of members is compared in the methods that have both. The methods disagree on it if two put it in opposite orders, each by more than any stated margin, and it's otherwise too close to tell if one is within that margin. Signs are counted likewise. A percentage is null where the mean size is within the margin. Agreement between methods doesn't show that they're right.", "quantities": [{"quantity": "the mean surface energy of its two faces, against free HF at 0 K, in J/m²", "methods_and_checks": ["Single points, in VASP unless another code is named, on r²SCAN+rVV10 structures that the learned potential PET-MAD searched, at 0 K with static nuclei. One-shot HSE06 is HSE06's energy and levels on r²SCAN+rVV10's orbitals, without self-consistency. It hasn't been checked against measurements. A search with twice the effort, from another seed, found a lower form, by over 0.02 J/m², in 3 of 34 films with an ending or moved ions that keep their phase. The largest gain was 0.09 J/m², or 8% of their mean surface energy. The records give the forms so found, but a film with no such start may have missed as much."], "members": [{"member": "AlN", "note": "It was cut through a plane of cations, which left at least one face grooved or stepped, with its outer plane only partly filled. Its layers here are equal groups of cations in order of their heights as cut, and one may span two planes. It lies on another cut of the crystal than the one that breaks the fewest bonds, on which it ended higher or left its phase. Like films may lie on either cut, and a difference between them can be mainly due to that. The bare film that its change counts from lies on another cut of the crystal, so that change includes rearranging the film from one cut to the other.", "r²SCAN+rVV10": -2.192, "r²SCAN": -2.23, "PBEsol": -1.955, "LDA": -2.425, "one-shot HSE06": -1.922}, {"member": "GaN", "note": "It was cut through a plane of cations, which left at least one face grooved or stepped, with its outer plane only partly filled. Its layers here are equal groups of cations in order of their heights as cut, and one may span two planes. It lies on another cut of the crystal than the one that breaks the fewest bonds, on which it ended higher or left its phase. Like films may lie on either cut, and a difference between them can be mainly due to that. The bare film that its change counts from lies on another cut of the crystal, so that change includes rearranging the film from one cut to the other.", "r²SCAN+rVV10": -1.311, "r²SCAN": -1.375, "PBEsol": -1.156, "LDA": -1.53, "one-shot HSE06": -1.134}, {"member": "ZnO", "r²SCAN+rVV10": -1.219, "r²SCAN": -1.236, "PBEsol": -1.079, "LDA": -1.44, "one-shot HSE06": -1.078}], "agreement": {"margin": 0.02, "all methods": {"on_each_member's_sign": {"agree": 3, "disagree": 0}, "on_each_pair's_order": {"agree": 3, "disagree": 0}}, "r²SCAN against r²SCAN+rVV10": {"on_each_member's_sign": {"agree": 3, "disagree": 0}, "on_each_pair's_order": {"agree": 3, "disagree": 0}, "mean_difference": -0.0397, "mean_absolute_difference_as_percent_of_the_mean_size": 2.5, "mean_absolute_difference_in_changes_between_members_as_percent_of_their_mean_size": 4.8}, "PBEsol against r²SCAN+rVV10": {"on_each_member's_sign": {"agree": 3, "disagree": 0}, "on_each_pair's_order": {"agree": 3, "disagree": 0}, "mean_difference": 0.177, "mean_absolute_difference_as_percent_of_the_mean_size": 11.3, "mean_absolute_difference_in_changes_between_members_as_percent_of_their_mean_size": 10.0}, "LDA against r²SCAN+rVV10": {"on_each_member's_sign": {"agree": 3, "disagree": 0}, "on_each_pair's_order": {"agree": 3, "disagree": 0}, "mean_difference": -0.224, "mean_absolute_difference_as_percent_of_the_mean_size": 14.3, "mean_absolute_difference_in_changes_between_members_as_percent_of_their_mean_size": 1.4}, "one-shot HSE06 against r²SCAN+rVV10": {"on_each_member's_sign": {"agree": 3, "disagree": 0}, "on_each_pair's_order": {"agree": 3, "disagree": 0}, "mean_difference": 0.196, "mean_absolute_difference_as_percent_of_the_mean_size": 12.5, "mean_absolute_difference_in_changes_between_members_as_percent_of_their_mean_size": 13.3}}}, {"quantity": "the film's energy over the compound's usual crystal, against free HF at 0 K, in meV per cation", "methods_and_checks": ["Single points, in VASP unless another code is named, on r²SCAN+rVV10 structures that the learned potential PET-MAD searched, at 0 K with static nuclei. One-shot HSE06 is HSE06's energy and levels on r²SCAN+rVV10's orbitals, without self-consistency. It hasn't been checked against measurements. A search with twice the effort, from another seed, found a lower form, by over 0.02 J/m², in 3 of 34 films with an ending or moved ions that keep their phase. The largest gain was 0.09 J/m², or 8% of their mean surface energy. The records give the forms so found, but a film with no such start may have missed as much."], "members": [{"member": "AlN", "note": "It was cut through a plane of cations, which left at least one face grooved or stepped, with its outer plane only partly filled. Its layers here are equal groups of cations in order of their heights as cut, and one may span two planes. It lies on another cut of the crystal than the one that breaks the fewest bonds, on which it ended higher or left its phase. Like films may lie on either cut, and a difference between them can be mainly due to that. The bare film that its change counts from lies on another cut of the crystal, so that change includes rearranging the film from one cut to the other.", "r²SCAN+rVV10": -365.3, "r²SCAN": -371.7, "PBEsol": -325.7, "LDA": -404.1, "one-shot HSE06": -320.3}, {"member": "GaN", "note": "It was cut through a plane of cations, which left at least one face grooved or stepped, with its outer plane only partly filled. Its layers here are equal groups of cations in order of their heights as cut, and one may span two planes. It lies on another cut of the crystal than the one that breaks the fewest bonds, on which it ended higher or left its phase. Like films may lie on either cut, and a difference between them can be mainly due to that. The bare film that its change counts from lies on another cut of the crystal, so that change includes rearranging the film from one cut to the other.", "r²SCAN+rVV10": -234.3, "r²SCAN": -245.7, "PBEsol": -206.5, "LDA": -273.2, "one-shot HSE06": -202.6}, {"member": "ZnO", "r²SCAN+rVV10": -221.5, "r²SCAN": -224.4, "PBEsol": -195.9, "LDA": -261.6, "one-shot HSE06": -195.8}], "agreement": {"margin": 3.0, "all methods": {"on_each_member's_sign": {"agree": 3, "disagree": 0}, "on_each_pair's_order": {"agree": 3, "disagree": 0}}, "r²SCAN against r²SCAN+rVV10": {"on_each_member's_sign": {"agree": 3, "disagree": 0}, "on_each_pair's_order": {"agree": 3, "disagree": 0}, "mean_difference": -6.9, "mean_absolute_difference_as_percent_of_the_mean_size": 2.5, "mean_absolute_difference_in_changes_between_members_as_percent_of_their_mean_size": 5.9}, "PBEsol against r²SCAN+rVV10": {"on_each_member's_sign": {"agree": 3, "disagree": 0}, "on_each_pair's_order": {"agree": 3, "disagree": 0}, "mean_difference": 31.0, "mean_absolute_difference_as_percent_of_the_mean_size": 11.3, "mean_absolute_difference_in_changes_between_members_as_percent_of_their_mean_size": 9.7}, "LDA against r²SCAN+rVV10": {"on_each_member's_sign": {"agree": 3, "disagree": 0}, "on_each_pair's_order": {"agree": 3, "disagree": 0}, "mean_difference": -39.3, "mean_absolute_difference_as_percent_of_the_mean_size": 14.3, "mean_absolute_difference_in_changes_between_members_as_percent_of_their_mean_size": 0.9}, "one-shot HSE06 against r²SCAN+rVV10": {"on_each_member's_sign": {"agree": 3, "disagree": 0}, "on_each_pair's_order": {"agree": 3, "disagree": 0}, "mean_difference": 34.1, "mean_absolute_difference_as_percent_of_the_mean_size": 12.5, "mean_absolute_difference_in_changes_between_members_as_percent_of_their_mean_size": 13.4}}}, {"quantity": "the film's gap, in eV", "methods_and_checks": ["Single points, in VASP unless another code is named, on r²SCAN+rVV10 structures that the learned potential PET-MAD searched, at 0 K with static nuclei. One-shot HSE06 is HSE06's energy and levels on r²SCAN+rVV10's orbitals, without self-consistency. The crystals' ionisation energies in HSE06, one-shot or self-consistent, against 9 from photoemission on oxides and GaN: 7% off on average (our mark is 10%), and 3 are too large in size; the changes between them are 71% off (mark 50%), and 24 of 27 go the right way. This missed our marks. A search with twice the effort, from another seed, found a lower form, by over 0.02 J/m², in 3 of 34 films with an ending or moved ions that keep their phase. The largest gain was 0.09 J/m², or 8% of their mean surface energy. The records give the forms so found, but a film with no such start may have missed as much. With hydrogen on the faces, the levels depend on which of several nearly tied arrangements is lowest. In 33 of our first 94 watered films with several forms, those within 0.1 eV of each other differed by over 0.5 eV in the vacuum's step, and by up to 1.9 eV, or 30% of an ionisation energy. One-shot gaps are wider than self-consistent ones by 10% in TiO2, 32% in CeO2, and within 5% of them in our other compounds that had both."], "members": [{"member": "AlN", "note": "It was cut through a plane of cations, which left at least one face grooved or stepped, with its outer plane only partly filled. Its layers here are equal groups of cations in order of their heights as cut, and one may span two planes. It lies on another cut of the crystal than the one that breaks the fewest bonds, on which it ended higher or left its phase. Like films may lie on either cut, and a difference between them can be mainly due to that. The bare film that its change counts from lies on another cut of the crystal, so that change includes rearranging the film from one cut to the other.", "r²SCAN+rVV10": 5.03, "one-shot HSE06": 5.77}, {"member": "GaN", "note": "It was cut through a plane of cations, which left at least one face grooved or stepped, with its outer plane only partly filled. Its layers here are equal groups of cations in order of their heights as cut, and one may span two planes. It lies on another cut of the crystal than the one that breaks the fewest bonds, on which it ended higher or left its phase. Like films may lie on either cut, and a difference between them can be mainly due to that. The bare film that its change counts from lies on another cut of the crystal, so that change includes rearranging the film from one cut to the other.", "r²SCAN+rVV10": 2.66, "one-shot HSE06": 3.55}, {"member": "ZnO", "r²SCAN+rVV10": 1.61, "one-shot HSE06": 2.99}], "agreement": {"margin": 0.05, "one-shot HSE06 against r²SCAN+rVV10": {"on_each_member's_sign": {"agree": 3, "disagree": 0}, "on_each_pair's_order": {"agree": 3, "disagree": 0}, "mean_difference": 1.0, "mean_absolute_difference_as_percent_of_the_mean_size": 32.4, "mean_absolute_difference_in_changes_between_members_as_percent_of_their_mean_size": 18.7}}}, {"quantity": "the crystal's ionisation energy through the film's faces, as their mean, in eV", "methods_and_checks": ["Single points, in VASP unless another code is named, on r²SCAN+rVV10 structures that the learned potential PET-MAD searched, at 0 K with static nuclei. One-shot HSE06 is HSE06's energy and levels on r²SCAN+rVV10's orbitals, without self-consistency. The crystals' ionisation energies in HSE06, one-shot or self-consistent, against 9 from photoemission on oxides and GaN: 7% off on average (our mark is 10%), and 3 are too large in size; the changes between them are 71% off (mark 50%), and 24 of 27 go the right way. This missed our marks. A search with twice the effort, from another seed, found a lower form, by over 0.02 J/m², in 3 of 34 films with an ending or moved ions that keep their phase. The largest gain was 0.09 J/m², or 8% of their mean surface energy. The records give the forms so found, but a film with no such start may have missed as much. With hydrogen on the faces, the levels depend on which of several nearly tied arrangements is lowest. In 33 of our first 94 watered films with several forms, those within 0.1 eV of each other differed by over 0.5 eV in the vacuum's step, and by up to 1.9 eV, or 30% of an ionisation energy. One-shot gaps are wider than self-consistent ones by 10% in TiO2, 32% in CeO2, and within 5% of them in our other compounds that had both."], "members": [{"member": "AlN", "note": "It was cut through a plane of cations, which left at least one face grooved or stepped, with its outer plane only partly filled. Its layers here are equal groups of cations in order of their heights as cut, and one may span two planes. It lies on another cut of the crystal than the one that breaks the fewest bonds, on which it ended higher or left its phase. Like films may lie on either cut, and a difference between them can be mainly due to that. The bare film that its change counts from lies on another cut of the crystal, so that change includes rearranging the film from one cut to the other.", "r²SCAN+rVV10": 8.03, "one-shot HSE06": 8.59}, {"member": "GaN", "note": "It was cut through a plane of cations, which left at least one face grooved or stepped, with its outer plane only partly filled. Its layers here are equal groups of cations in order of their heights as cut, and one may span two planes. It lies on another cut of the crystal than the one that breaks the fewest bonds, on which it ended higher or left its phase. Like films may lie on either cut, and a difference between them can be mainly due to that. The bare film that its change counts from lies on another cut of the crystal, so that change includes rearranging the film from one cut to the other.", "r²SCAN+rVV10": 7.69, "one-shot HSE06": 8.23}, {"member": "ZnO", "r²SCAN+rVV10": 6.81, "one-shot HSE06": 7.87}], "agreement": {"margin": 0.05, "one-shot HSE06 against r²SCAN+rVV10": {"on_each_member's_sign": {"agree": 3, "disagree": 0}, "on_each_pair's_order": {"agree": 3, "disagree": 0}, "mean_difference": 0.72, "mean_absolute_difference_as_percent_of_the_mean_size": 9.6, "mean_absolute_difference_in_changes_between_members_as_percent_of_their_mean_size": 42.6}}}, {"quantity": "the energy of the change from the bare film, against free HF at 0 K, in eV for each (HF taken up)", "methods_and_checks": ["Single points, in VASP unless another code is named, on r²SCAN+rVV10 structures that the learned potential PET-MAD searched, at 0 K with static nuclei. One-shot HSE06 is HSE06's energy and levels on r²SCAN+rVV10's orbitals, without self-consistency. It hasn't been checked against measurements. A search with twice the effort, from another seed, found a lower form, by over 0.02 J/m², in 3 of 34 films with an ending or moved ions that keep their phase. The largest gain was 0.09 J/m², or 8% of their mean surface energy. The records give the forms so found, but a film with no such start may have missed as much."], "members": [{"member": "AlN", "note": "It was cut through a plane of cations, which left at least one face grooved or stepped, with its outer plane only partly filled. Its layers here are equal groups of cations in order of their heights as cut, and one may span two planes. It lies on another cut of the crystal than the one that breaks the fewest bonds, on which it ended higher or left its phase. Like films may lie on either cut, and a difference between them can be mainly due to that. The bare film that its change counts from lies on another cut of the crystal, so that change includes rearranging the film from one cut to the other.", "r²SCAN+rVV10": -2.741, "r²SCAN": -2.651, "PBEsol": -2.443, "LDA": -2.78, "one-shot HSE06": -2.43}, {"member": "GaN", "note": "It was cut through a plane of cations, which left at least one face grooved or stepped, with its outer plane only partly filled. Its layers here are equal groups of cations in order of their heights as cut, and one may span two planes. It lies on another cut of the crystal than the one that breaks the fewest bonds, on which it ended higher or left its phase. Like films may lie on either cut, and a difference between them can be mainly due to that. The bare film that its change counts from lies on another cut of the crystal, so that change includes rearranging the film from one cut to the other.", "r²SCAN+rVV10": -2.086, "r²SCAN": -1.988, "PBEsol": -1.798, "LDA": -2.126, "one-shot HSE06": -1.791}, {"member": "ZnO", "r²SCAN+rVV10": -1.555, "r²SCAN": -1.453, "PBEsol": -1.287, "LDA": -1.61, "one-shot HSE06": -1.282}], "agreement": {"margin": 0.03, "all methods": {"on_each_member's_sign": {"agree": 3, "disagree": 0}, "on_each_pair's_order": {"agree": 3, "disagree": 0}}, "r²SCAN against r²SCAN+rVV10": {"on_each_member's_sign": {"agree": 3, "disagree": 0}, "on_each_pair's_order": {"agree": 3, "disagree": 0}, "mean_difference": 0.0967, "mean_absolute_difference_as_percent_of_the_mean_size": 4.5, "mean_absolute_difference_in_changes_between_members_as_percent_of_their_mean_size": 1.0}, "PBEsol against r²SCAN+rVV10": {"on_each_member's_sign": {"agree": 3, "disagree": 0}, "on_each_pair's_order": {"agree": 3, "disagree": 0}, "mean_difference": 0.285, "mean_absolute_difference_as_percent_of_the_mean_size": 13.4, "mean_absolute_difference_in_changes_between_members_as_percent_of_their_mean_size": 2.5}, "LDA against r²SCAN+rVV10": {"on_each_member's_sign": {"agree": 3, "disagree": 0}, "on_each_pair's_order": {"agree": 3, "disagree": 0}, "mean_difference": -0.0447, "mean_absolute_difference_as_percent_of_the_mean_size": 2.1, "mean_absolute_difference_in_changes_between_members_as_percent_of_their_mean_size": 1.3}, "one-shot HSE06 against r²SCAN+rVV10": {"on_each_member's_sign": {"agree": 3, "disagree": 0}, "on_each_pair's_order": {"agree": 3, "disagree": 0}, "mean_difference": 0.293, "mean_absolute_difference_as_percent_of_the_mean_size": 13.8, "mean_absolute_difference_in_changes_between_members_as_percent_of_their_mean_size": 3.2}}}, {"quantity": "the mean surface stress, in N/m", "methods_and_checks": ["Single points, in VASP unless another code is named, on r²SCAN+rVV10 structures that the learned potential PET-MAD searched, at 0 K with static nuclei. One-shot HSE06 is HSE06's energy and levels on r²SCAN+rVV10's orbitals, without self-consistency. It hasn't been checked against measurements. A search with twice the effort, from another seed, found a lower form, by over 0.02 J/m², in 3 of 34 films with an ending or moved ions that keep their phase. The largest gain was 0.09 J/m², or 8% of their mean surface energy. The records give the forms so found, but a film with no such start may have missed as much."], "members": [{"member": "AlN", "note": "It was cut through a plane of cations, which left at least one face grooved or stepped, with its outer plane only partly filled. Its layers here are equal groups of cations in order of their heights as cut, and one may span two planes. It lies on another cut of the crystal than the one that breaks the fewest bonds, on which it ended higher or left its phase. Like films may lie on either cut, and a difference between them can be mainly due to that. The bare film that its change counts from lies on another cut of the crystal, so that change includes rearranging the film from one cut to the other.", "r²SCAN+rVV10": -3.13}, {"member": "GaN", "note": "It was cut through a plane of cations, which left at least one face grooved or stepped, with its outer plane only partly filled. Its layers here are equal groups of cations in order of their heights as cut, and one may span two planes. It lies on another cut of the crystal than the one that breaks the fewest bonds, on which it ended higher or left its phase. Like films may lie on either cut, and a difference between them can be mainly due to that. The bare film that its change counts from lies on another cut of the crystal, so that change includes rearranging the film from one cut to the other.", "r²SCAN+rVV10": -1.67}, {"member": "ZnO", "r²SCAN+rVV10": 0.14}]}, {"quantity": "the polar shift in the film's middle, as a percentage of the crystal's", "methods_and_checks": ["Single points, in VASP unless another code is named, on r²SCAN+rVV10 structures that the learned potential PET-MAD searched, at 0 K with static nuclei. One-shot HSE06 is HSE06's energy and levels on r²SCAN+rVV10's orbitals, without self-consistency. It hasn't been checked against measurements. A search with twice the effort, from another seed, found a lower form, by over 0.02 J/m², in 3 of 34 films with an ending or moved ions that keep their phase. The largest gain was 0.09 J/m², or 8% of their mean surface energy. The records give the forms so found, but a film with no such start may have missed as much. With hydrogen on the faces, the levels depend on which of several nearly tied arrangements is lowest. In 33 of our first 94 watered films with several forms, those within 0.1 eV of each other differed by over 0.5 eV in the vacuum's step, and by up to 1.9 eV, or 30% of an ionisation energy."], "members": [{"member": "AlN", "note": "It was cut through a plane of cations, which left at least one face grooved or stepped, with its outer plane only partly filled. Its layers here are equal groups of cations in order of their heights as cut, and one may span two planes. It lies on another cut of the crystal than the one that breaks the fewest bonds, on which it ended higher or left its phase. Like films may lie on either cut, and a difference between them can be mainly due to that. The bare film that its change counts from lies on another cut of the crystal, so that change includes rearranging the film from one cut to the other.", "r²SCAN+rVV10": 100.0}, {"member": "GaN", "note": "It was cut through a plane of cations, which left at least one face grooved or stepped, with its outer plane only partly filled. Its layers here are equal groups of cations in order of their heights as cut, and one may span two planes. It lies on another cut of the crystal than the one that breaks the fewest bonds, on which it ended higher or left its phase. Like films may lie on either cut, and a difference between them can be mainly due to that. The bare film that its change counts from lies on another cut of the crystal, so that change includes rearranging the film from one cut to the other.", "r²SCAN+rVV10": 100.0}, {"member": "ZnO", "r²SCAN+rVV10": 100.0}]}]}